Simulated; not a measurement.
{"material": "amorphous SiO₂/largely crystalline HfO₂ with an oxide layer of 75% Ac and 25% Lu", "family": "dipole layers between amorphous silica and largely crystalline hafnia", "design": {"dopant": "Ac", "codopant": "Lu", "share": 25}, "added_cations_1e14_per_cm2": {"Ac": 5.44, "Lu": 1.81}, "method": "Learned potentials made this structure. NEP89 quenched the two films, and PET-MAD relaxed them, and then, with every mass set to 25 u, melted the middle of the stack at 5000 K, held it at 3200 K for 4.5 ps, cooled it to 1400 K in 9 ps and then to 100 K, and relaxed it. r²SCAN at 500 eV (PAW, Γ point, dipole correction) then relaxed it for up to 12 steps, towards 0.12 eV/Å. Atoms tagged 0 stayed where the potentials put them, and those tagged 2 moved as one body. The undoped stacks' and crystalline oxides' values were calculated beforehand in the DFT code, with the same PAW files. A threshold shift is the vacuum step of a blank, which is the same stack with a layer of HfO₂, less this stack's.", "check_against_measurements": "This method missed its check: for six elements, differences between mean shifts were 0.32 V off, where 0.25 was allowed and predicting no change gives 0.44. That supports a large change's direction, and not its size. The other quantities are unchecked. No measured shift was compared for Ac. No measured shift was compared for Lu.", "limits": "There is no silicon channel, gate metal or fixed charge, and the layer was put at the interface by hand. The potentials have no explicit long-range electrostatics. PET-MAD's energies favour large dipoles more than r²SCAN's do, so it probably exaggerates differences between layers. The slab's free faces can set its gap. The melt's height is fixed by an assumed volume for each oxide, which the added thickness mostly repeats.", "note": "This is one small glass. Its step scatters from glass to glass by 0.6 to 1.2 V, depending on the layer, so only the mean of many is a prediction. A state's shares are as the DFT code divides it among the atoms, and another division would give other shares.", "zero_of_the_shifts": "The blank only adds HfO₂ to HfO₂, which should shift nothing, yet its vacuum step lies 0.26 ± 0.05 V from that of the stack with no layer, for an unknown cause. So the zero of these shifts is unsure by about that much, and those from the blank were mostly more negative than the measured ones.", "threshold_shift_of_all_cells_V": {"mean": -0.499, "standard_error": 0.071, "cells": 128, "mean_from_the_stack_with_no_layer": -0.234}, "r2SCAN": {"vacuum_step_hafnia_less_silica_eV": -1.433, "slab_gap_eV": 4.099, "highest_filled_state_shares": {"O": 0.93, "Si": 0.01, "Hf": 0.01, "Ac": 0.04, "Lu": 0.01}, "lowest_empty_state_shares": {"O": 0.48, "Si": 0.0, "Hf": 0.48, "Ac": 0.03, "Lu": 0.01}, "threshold_shift_V": 0.637, "largest_force_left_eV_per_angstrom": 0.454, "dopants": {"Ac": {"effective_coordination_number": 5.92, "oxygen_bond_angstrom": 2.557, "share_of_its_oxygens_on_Si": 0.36, "share_of_its_oxygens_on_Hf": 0.61}, "Lu": {"effective_coordination_number": 5.87, "oxygen_bond_angstrom": 2.239, "share_of_its_oxygens_on_Si": 0.31, "share_of_its_oxygens_on_Hf": 0.69}}, "Si_O_Si_bridges": 43, "oxygens_on_one_Si": 10, "O_O_bonds": 0}, "structure_from_the_learned_potentials": {"cell_angstrom": [10.5, 10.5, 29.0], "elements": "O Si O O Si O O O Si O O O Si Si O O Si O O Si Si Si O O O O O O O Si Si O O Si O Si Si O Si O O O O O O O Si O O Si O Si O Si O Si O O O Si O O O Si O O Si Si O O O O O O Hf O O Hf O Hf O Hf O O Hf O O O O O O Hf O O Hf Hf O O Hf O Hf O O O O O O Hf Hf Hf O Hf O Hf Hf O Hf O O O O Hf O O O Hf Hf O O Hf O O O Hf O O Hf O O O Hf O O O O Ac Ac O Ac O O Ac O O Ac O O O Lu O Ac O O Lu", "tags": "11101001111001111000000001101101110011010000100011111010011010010000101122212222121121212211212111112211211111222112112211221221122212111222122111111111111111111111", "positions_angstrom": [[9.767, 0.44, 12.428], [7.184, 2.187, 9.476], [5.997, 6.197, 8.878], [5.727, 4.44, 7.124], [1.525, 7.811, 11.546], [9.86, 3.636, 5.724], [4.069, 10.345, 7.463], [7.68, 7.748, 10.316], [0.283, 5.336, 11.555], [6.823, 3.772, 9.418], [4.156, 6.272, 12.746], [3.89, 1.062, 5.12], [5.192, 7.603, 5.908], [6.571, 8.241, 13.829], [0.799, 5.104, 10.003], [3.192, 5.792, 8.914], [1.616, 6.169, 9.086], [2.062, 2.992, 5.473], [9.553, 6.292, 5.882], [6.739, 4.906, 8.282], [4.602, 10.347, 5.918], [10.162, 10.208, 6.35], [0.714, 2.523, 7.661], [4.682, 3.587, 5.036], [3.867, 2.398, 7.379], [6.414, 9.38, 15.022], [2.347, 1.61, 12.149], [0.279, 1.008, 5.553], [8.715, 2.002, 8.858], [8.481, 8.633, 9.202], [3.622, 2.554, 5.759], [9.351, 9.606, 10.154], [6.584, 0.717, 13.281], [4.335, 7.595, 11.856], [6.201, 0.14, 6.085], [4.479, 6.776, 8.752], [10.303, 9.875, 11.42], [0.65, 1.839, 10.052], [4.22, 1.172, 8.405], [3.257, 1.102, 9.697], [7.399, 4.626, 5.148], [4.439, 8.884, 5.21], [8.222, 4.952, 7.595], [5.248, 6.187, 5.114], [5.815, 1.41, 8.895], [1.017, 6.368, 7.59], [5.783, 4.693, 5.532], [9.318, 7.638, 8.218], [6.805, 4.208, 15.528], [7.996, 6.953, 11.707], [1.335, 10.101, 10.793], [1.964, 1.095, 10.677], [5.389, 8.573, 12.699], [8.778, 4.847, 6.049], [4.465, 7.61, 10.228], [7.301, 9.563, 6.588], [8.658, 9.953, 5.809], [1.422, 6.33, 12.245], [0.227, 8.509, 12.224], [10.303, 7.266, 6.974], [5.652, 3.049, 12.755], [10.142, 0.188, 7.904], [4.367, 7.405, 7.279], [6.995, 2.131, 12.573], [7.586, 9.566, 8.191], [0.325, 8.695, 6.32], [10.347, 1.604, 8.672], [0.586, 2.57, 6.045], [6.896, 5.884, 12.143], [6.732, 8.081, 6.186], [7.339, 1.816, 11.034], [1.539, 7.578, 9.941], [8.78, 9.392, 21.949], [5.281, 6.669, 22.148], [1.782, 8.143, 23.534], [6.291, 6.954, 14.821], [3.523, 1.748, 23.958], [0.028, 0.307, 22.428], [5.274, 4.14, 21.952], [0.028, 5.556, 22.435], [9.826, 0.095, 15.736], [5.283, 8.143, 23.539], [5.454, 7.748, 19.06], [7.409, 2.826, 19.8], [7.029, 0.305, 22.435], [3.493, 5.398, 20.293], [7.027, 1.745, 23.963], [6.982, 5.258, 20.285], [0.031, 9.439, 23.901], [1.779, 6.669, 22.146], [4.141, 7.348, 16.738], [8.761, 4.452, 19.776], [1.778, 1.42, 22.142], [8.203, 2.644, 13.544], [8.775, 2.892, 23.539], [0.448, 6.637, 18.55], [5.362, 2.412, 18.132], [10.251, 8.413, 19.141], [8.695, 1.212, 19.845], [6.973, 0.156, 20.298], [1.775, 2.891, 23.536], [7.034, 9.439, 23.912], [0.412, 7.597, 16.663], [3.172, 9.755, 15.161], [3.53, 6.999, 23.958], [9.91, 2.796, 19.264], [5.541, 9.935, 17.707], [5.493, 3.687, 19.802], [9.743, 9.222, 17.184], [2.036, 4.062, 16.307], [0.027, 1.744, 23.959], [3.529, 5.556, 22.433], [8.78, 6.67, 22.147], [5.376, 9.594, 19.768], [1.447, 9.518, 19.753], [8.778, 1.422, 22.146], [2.11, 3.912, 19.83], [8.017, 8.185, 17.002], [3.533, 9.441, 23.91], [0.032, 6.997, 23.962], [9.274, 5.494, 18.042], [5.278, 3.637, 16.55], [5.286, 9.39, 21.953], [5.279, 1.418, 22.149], [9.506, 3.024, 16.05], [8.782, 8.143, 23.536], [7.028, 5.555, 22.436], [2.252, 7.727, 19.149], [0.169, 5.362, 20.235], [3.528, 0.306, 22.432], [7.018, 4.187, 23.913], [1.785, 9.39, 21.949], [3.655, 2.827, 20.143], [5.275, 2.893, 23.538], [1.887, 2.835, 18.069], [8.82, 0.484, 18.033], [3.876, 6.562, 18.635], [8.769, 4.142, 21.955], [7.033, 6.995, 23.964], [1.775, 4.14, 21.952], [6.042, 8.244, 16.729], [0.021, 4.187, 23.909], [3.524, 4.19, 23.91], [1.191, 10.325, 17.9], [0.891, 5.24, 15.309], [8.988, 5.3, 15.62], [0.208, 2.138, 13.634], [3.791, 4.572, 15.559], [4.217, 0.656, 13.476], [4.956, 1.851, 15.549], [7.962, 8.044, 13.001], [3.461, 0.74, 17.191], [2.914, 8.425, 12.193], [1.793, 2.188, 15.632], [2.423, 7.548, 14.975], [2.077, 5.356, 18.053], [5.086, 4.944, 18.18], [0.022, 0.358, 20.36], [0.095, 1.763, 17.336], [3.486, 10.267, 19.937], [7.59, 1.194, 15.485], [9.419, 6.221, 11.541], [0.133, 4.054, 12.43], [5.664, 5.017, 13.521]]}, "structure_after_r2SCAN": {"cell_angstrom": [10.5, 10.5, 29.0], "elements": "O Si O O Si O O O Si O O O Si Si O O Si O O Si Si Si O O O O O O O Si Si O O Si O Si Si O Si O O O O O O O Si O O Si O Si O Si O Si O O O Si O O O Si O O Si Si O O O O O O Hf O O Hf O Hf O Hf O O Hf O O O O O O Hf O O Hf Hf O O Hf O Hf O O O O O O Hf Hf Hf O Hf O Hf Hf O Hf O O O O Hf O O O Hf Hf O O Hf O O O Hf O O Hf O O O Hf O O O O Ac Ac O Ac O O Ac O O Ac O O O Lu O Ac O O Lu", "tags": "11101001111001111000000001101101110011010000100011111010011010010000101122212222121121212211212111112211211111222112112211221221122212111222122111111111111111111111", "positions_angstrom": [[9.751, 0.287, 12.496], [7.201, 2.167, 9.45], [5.975, 6.166, 8.895], [5.727, 4.44, 7.124], [1.516, 7.684, 11.547], [9.86, 3.636, 5.724], [4.069, 10.345, 7.463], [7.548, 7.738, 10.179], [0.189, 5.315, 11.422], [6.826, 3.746, 9.392], [4.24, 6.137, 12.428], [3.89, 1.062, 5.12], [5.192, 7.603, 5.908], [6.608, 8.088, 13.549], [0.859, 4.961, 9.956], [3.221, 5.75, 8.899], [1.638, 6.09, 9.068], [2.062, 2.992, 5.473], [9.553, 6.292, 5.882], [6.739, 4.906, 8.282], [4.602, 10.347, 5.918], [10.162, 10.208, 6.35], [0.714, 2.523, 7.661], [4.682, 3.587, 5.036], [3.867, 2.398, 7.379], [6.805, 9.004, 14.884], [2.402, 1.588, 12.036], [0.279, 1.008, 5.553], [8.723, 2.024, 8.787], [8.462, 8.622, 9.185], [3.622, 2.554, 5.759], [9.35, 9.529, 10.175], [6.643, 0.407, 13.114], [4.347, 7.554, 11.697], [6.201, 0.14, 6.085], [4.479, 6.776, 8.752], [10.301, 9.761, 11.451], [0.621, 1.799, 10.07], [4.22, 1.172, 8.405], [3.213, 1.028, 9.628], [7.399, 4.626, 5.148], [4.439, 8.884, 5.21], [8.222, 4.952, 7.595], [5.248, 6.187, 5.114], [5.801, 1.405, 8.9], [1.017, 6.368, 7.59], [5.783, 4.693, 5.532], [9.318, 7.638, 8.218], [7.076, 4.357, 15.08], [8.003, 6.825, 11.441], [1.314, 10.043, 10.785], [1.954, 1.018, 10.621], [5.428, 8.52, 12.477], [8.778, 4.847, 6.049], [4.429, 7.728, 10.093], [7.301, 9.563, 6.588], [8.658, 9.953, 5.809], [1.381, 6.186, 12.198], [0.252, 8.403, 12.223], [10.303, 7.266, 6.974], [5.68, 2.761, 12.658], [10.142, 0.188, 7.904], [4.367, 7.405, 7.279], [7.044, 1.863, 12.522], [7.586, 9.566, 8.191], [0.325, 8.695, 6.32], [10.347, 1.604, 8.672], [0.586, 2.57, 6.045], [7.038, 5.632, 11.83], [6.732, 8.081, 6.186], [7.45, 1.723, 10.965], [1.548, 7.48, 9.94], [9.402, 8.467, 21.591], [5.903, 5.744, 21.79], [2.403, 7.218, 23.176], [6.055, 6.786, 14.391], [4.144, 0.823, 23.6], [0.649, -0.618, 22.07], [5.896, 3.215, 21.593], [0.649, 4.631, 22.076], [10.37, -0.815, 15.463], [5.905, 7.218, 23.18], [6.034, 6.924, 18.747], [8.031, 1.919, 19.706], [7.65, -0.62, 22.077], [4.06, 4.522, 19.972], [7.648, 0.82, 23.605], [7.597, 4.393, 19.887], [0.653, 8.514, 23.543], [2.4, 5.744, 21.788], [4.532, 6.711, 16.582], [9.401, 3.532, 19.42], [2.399, 0.494, 21.784], [8.223, 2.378, 13.514], [9.397, 1.967, 23.181], [0.964, 5.831, 18.23], [6.706, 2.021, 17.493], [10.769, 7.641, 18.741], [9.299, 0.338, 19.488], [7.613, -0.767, 19.97], [2.397, 1.966, 23.177], [7.656, 8.514, 23.553], [0.809, 6.72, 16.334], [3.771, 9.213, 15.113], [4.152, 6.074, 23.6], [10.459, 1.905, 18.82], [6.112, 9.255, 17.505], [6.224, 2.888, 19.326], [10.065, 8.328, 16.822], [2.573, 3.362, 15.886], [0.649, 0.819, 23.601], [4.15, 4.631, 22.075], [9.402, 5.745, 21.789], [5.982, 8.73, 19.47], [2.022, 8.724, 19.352], [9.399, 0.497, 21.787], [2.723, 3.094, 19.391], [8.386, 7.258, 16.484], [4.155, 8.516, 23.551], [0.654, 6.072, 23.604], [9.81, 4.694, 17.776], [5.854, 3.28, 16.099], [5.908, 8.465, 21.595], [5.9, 0.493, 21.791], [9.877, 2.241, 15.757], [9.404, 7.218, 23.177], [7.65, 4.63, 22.078], [2.717, 6.86, 18.954], [0.784, 4.45, 19.896], [4.15, -0.62, 22.074], [7.64, 3.262, 23.554], [2.406, 8.465, 21.59], [4.367, 1.969, 19.359], [5.897, 1.968, 23.179], [2.374, 2.1, 17.623], [9.336, -0.413, 17.696], [4.377, 5.828, 18.377], [9.391, 3.217, 21.596], [7.654, 6.07, 23.605], [2.397, 3.215, 21.594], [6.389, 7.6, 16.368], [0.642, 3.262, 23.55], [4.146, 3.265, 23.551], [1.919, 9.617, 17.61], [1.304, 4.366, 14.905], [9.435, 4.802, 15.322], [0.34, 2.172, 13.327], [4.229, 4.151, 15.134], [4.217, 0.47, 13.411], [5.219, 1.502, 15.384], [7.996, 7.83, 12.768], [4.12, 0.207, 17.14], [2.919, 8.296, 12.162], [2.219, 1.557, 15.105], [2.947, 7.06, 14.75], [2.612, 4.586, 17.72], [5.494, 4.224, 17.841], [0.614, -0.492, 20.033], [0.654, 0.892, 16.802], [4.097, 9.432, 19.697], [8.018, 0.594, 15.254], [9.489, 6.337, 11.062], [-0.334, 4.238, 12.435], [5.76, 4.803, 13.222]]}, "run_times": ["melt and quench of 2 cells with the learned potential PET-MAD, 64 runs (164 atoms): 3,224 to 7,169 s each on 4 vCPUs (AMD EPYC, Intel Xeon).", "r²SCAN relaxation, 128 runs (164 atoms): 343 to 2,541 s each on 16 vCPUs (AMD EPYC, Intel Xeon).", "HSE06 single point, 4 runs (164 atoms): 760 to 2,092 s each on 16 vCPUs (AMD EPYC, Intel Xeon)."]}